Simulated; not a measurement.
{"formula": "Na3Ag3Sb2", "space_group": "R-3m", "property": "relaxed structure and formation energy", "method": {"name": "r²SCAN+rVV10", "program": "dft"}, "notes": ["A learned potential took the relaxation's first steps, and DFT finished it. No distortion of lower symmetry was looked for, except any that an order of spins or orbitals brings, so the crystal may be unstable against one.", "The values with spin–orbit coupling rest on a further run, with no atom moved. All the others leave it out.", "The hull is built from a list of measured and predicted phases of these elements, in the same method. Most of those were relaxed by a learned potential and then loosely by DFT, which in a few left the potential's cell as it was.", "In our tests the cohesive energies of 22 transition metals missed by 0.4 eV per atom on average, and a compound carries its elements' errors in proportion.", "A label such as Na1 counts that element's sites, in the structure's order.", "The formation energy is relative to bcc Na, fcc Ag and rhombohedral Sb.", "Our list of phases has no other structure of this formula, so none was compared.", "With spin–orbit coupling a gap in r²SCAN+rVV10 is usually too narrow, so it needn't be nearer the real one than the gap without."], "caution": "Some of these results are doubtful; see the notes after them.", "structure": {"cell": {"a": 5.659, "c": 21.894}, "sites": [["Na", "3a", 0, 0, 0], ["Na", "6c", 0, 0, 0.4133], ["Ag", "9d", 0.5, 0, 0.5], ["Sb", "6c", 0, 0, 0.2667]], "relaxed_in": "r²SCAN+rVV10", "before_relaxation": {"source": "a calculated one, made by putting other elements into a structure from the Materials Project or the Crystallography Open Database and relaxing it with the learned potential PET-OMat", "space_group": "R-3m", "cell": {"a": 5.761, "c": 21.964}, "sites": [["Na", "3a", 0, 0, 0], ["Na", "6c", 0, 0, 0.4155], ["Ag", "9d", 0.5, 0, 0.5], ["Sb", "6c", 0, 0, 0.2677]]}}, "values": {"formation_energy_eV_per_atom": -0.3, "energy_above_hull_meV_per_atom": 19, "cohesive_energy_eV_per_atom": 2.61, "band_gap_eV": 0.5, "gap_is_direct": false, "least_direct_gap_eV": 0.79, "density_g_per_cm3": 5.22, "volume_Å3_per_atom": 25.3, "magnetic_order": "none", "formation_energy_with_spin_orbit_eV_per_atom": -0.3, "band_gap_with_spin_orbit_eV": 0.35, "least_direct_gap_with_spin_orbit_eV": 0.64, "dimensions_of_bonding": 3, "is_polar": false, "nearest_neighbours_Å": {"Ag–Sb": 2.73, "Na–Sb": 3.21}, "neighbours": {"Na1": "6 Sb at 3.58 Å, 6 Na at 3.71 Å and 6 Ag at 4.00 Å", "Na2": "4 Sb (1 at 3.21 and 3 at 3.28 Å), 6 Ag at 3.41 Å and 4 Na (3 at 3.71 and 1 at 3.80 Å)", "Ag": "2 Sb at 2.73 Å, 4 Ag at 2.83 Å and 6 Na (4 at 3.41 and 2 at 4.00 Å)", "Sb": "3 Ag at 2.73 Å and 7 Na (1 at 3.21, 3 at 3.28 and 3 at 3.58 Å)"}, "lowest_mixture_of_other_formulas": [{"formula": "Na2AgSb", "space_group": "Cmcm", "share_of_atoms": 0.5, "formation_energy_eV_per_atom": -0.419, "structure_is_from": "the Materials Project"}, {"formula": "NaSb", "space_group": "P2_1/c", "share_of_atoms": 0.25, "formation_energy_eV_per_atom": -0.437, "structure_is_from": "the Materials Project"}, {"formula": "Ag", "share_of_atoms": 0.25}], "energy_above_that_mixture_meV_per_atom": 19}, "notes_on_the_results": {"notes": ["With a gap as narrow as this crystal's, r²SCAN+rVV10 can put the wrong valley lowest, as it does in Ge.", "The relaxed crystal is itself among the listed phases, one from OQMD.", "No moments survive from a start with parallel spins.", "The band gap is indirect, from the zone-boundary point k = (0, 0, 1.5) to Γ. The least direct gap lies at a point near k = (0, 0, 0.98). Here k is in the reciprocal axes of the conventional cell.", "In r²SCAN+rVV10, a gap as narrow as this crystal's is often half the real one, or less."], "on_the_method": {"known_error": "On compounds with a large volume per atom in our tests, it missed measured formation enthalpies by 0.06 eV per atom and volumes by 1.7% on average. Its competing phases and elements may have used any of our builds. Put on one zero, their energies agreed within 0.13 meV per atom in nine of ten, but about one magnetic run in fifty ended in another state."}}, "run_times": {"relaxation_and_ground_state": ["The learned potential PET-MAD, first guess at the structure, which DFT may not use (8 atoms): 11 s on 4 vCPUs (AMD EPYC).", "r²SCAN+rVV10 single point, 4 runs (8 atoms): from 10 s (196 k-points) to 18 s (108 k-points) on 4 vCPUs (Intel Xeon), summing to 60 s.", "r²SCAN+rVV10 relaxation (8 atoms, 108 k-points, 5 steps): 13 s on 4 vCPUs (Intel Xeon).", "r²SCAN+rVV10 single point with band energies (8 atoms, 196 k-points, bands at 90 k-points): 8 s on 16 vCPUs (Intel Xeon).", "r²SCAN+rVV10 single point with band energies, 5 runs (8 atoms, 196 k-points): from 16 s (bands at 12 k-points) to 27 s (bands at 6 k-points) on 4 vCPUs (Intel Xeon), summing to 1.8 min.", "r²SCAN+rVV10+SOC single point with band energies, 2 runs (8 atoms, 108 k-points): 10 s (with a search for the band edges over many further k-points) and 14 s (bands at 9 k-points) on 16 vCPUs (Intel Xeon).", "Together these used 21 vCPU-minutes."]}}